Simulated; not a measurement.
{"formula": "TiV2O7", "space_group": "Pa-3", "property": "effective masses", "method": {"name": "r²SCAN without spin–orbit coupling or phonons, as the bare bands' conductivity masses, averaged over each edge's carriers at 300 K", "program": "The DFT code and BoltzTraP2 26.3.1", "known_error": "We have no test on bands as narrow as its holes', whose masses depend strongly on the functional, and whose real carriers often hop as small polarons, while in our tests the electrons' masses of 12 semiconductors were 8% off HSE06's."}, "notes": ["The distance to the next band is the least at one k-point, among the states within 0.1 eV of the edge.", "Coordinates of k are in the reciprocal axes of the conventional cell.", "The remaining notes are on the crystal's structure and ground state.", "In our tests on thirteen oxides of pentavalent V, the gap in r²SCAN was from 13% narrower than the measured one to 30% wider, and more often wider."], "values": {"electron_mass_mₑ": 0.9, "electron_density_of_states_mass_mₑ": 1.8, "effective_density_of_conduction_states_at_300_K_per_cm3": 6.1e+19, "conduction_bottom_at": "Γ", "distance_to_the_next_conduction_band_eV": 0.0, "hole_mass_mₑ": 5.2, "hole_density_of_states_mass_mₑ": 12, "effective_density_of_valence_states_at_300_K_per_cm3": 1e+21, "valence_top_at": "near k = (0.27, 0, 0)", "distance_to_the_next_valence_band_eV": 0.0}, "structure": {"cell": {"a": 8.566}, "sites": [["Ti", "4a", 0, 0, 0], ["V", "8c", 0.3812, 0.3812, 0.3812], ["O", "4b", 0.5, 0.5, 0.5], ["O", "24d", 0.0643, 0.6933, 0.4013]], "relaxed_in": "r²SCAN", "starting_structure": "a calculated one from the Materials Project"}, "ground_state": {"method": "r²SCAN", "program": "dft", "energy_above_hull_meV_per_atom": 0, "magnetic_order": "none"}, "notes_on_the_results": {"notes": ["Three bands meet at the conduction bottom."]}, "run_times": {"this_property": ["r²SCAN single point with band energies, 5 runs (40 atoms, 3×3×3 k-mesh): from 10 s (bands at 11 k-points) to 78 s (bands at 320 k-points) on 16 vCPUs (AMD EPYC), summing to 4.0 min.", "r²SCAN single point with band energies (40 atoms, 3×3×3 k-mesh, bands at 1 k-point): 12 s on 4 vCPUs (AMD EPYC).", "BoltzTraP2, band interpolation and Boltzmann transport (40 atoms, 18 bands, 303 irreducible k-points): 6 s on 4 vCPUs (AMD EPYC).", "Together these used 65 vCPU-minutes."]}}